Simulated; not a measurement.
{"property": "how strain changes a hop's barrier", "host": "monoclinic ZrO2", "formula": "ZrO2", "defect": "Ti on a site of Zr paired with a vacancy of Zr", "symbol": "Ti_Zr–v_Zr", "method": "Plane-wave PAW DFT, in a supercell of 144 sites with one k-point away from Γ, Gaussian smearing of 0.01 eV and no symmetry, at 0 K and without vibrations, dispersion or spin–orbit coupling. The starts are the lowest form and the highest saddle of the lowest path for long-range travel that a search with elastic bands had found in r²SCAN, without strain and with an older build. That path keeps the vacancy within 5.2 Å of the guest. r²SCAN relaxed the atoms to 0.005 eV/Å without strain, and to 0.01 at each strain of the series. The saddle, to twice those forces, came from a minimum-mode search that tested its curvature and order once but not its ends, and was mostly followed by relaxations across that mode and our own Newton steps along it. HSE06 and PBEsol each moved the atoms again, without strain. Each method has its own lattice and elastic constants, and its cutoff's middle is 570 eV in r²SCAN, 510 eV in HSE06 and 510 eV in PBEsol. Each relaxed cell was searched for lower electronic states. A strained one starts from the unstrained structure and magnetic order, so another form may come lower under strain. Dipoles come from the stress less the perfect supercell's, averaged over the defect's own symmetry. Charged formation energies have Kumagai and Oba's correction, with r²SCAN's static permittivity and its slope in the strain. Their dipoles take the band edge's own slope, in place of the program's estimated offset. A barrier is a plain difference of energies.", "known_error": "This kind missed its check against measurements. The main methods missed five measured migration volumes, all small, by 93% of their mean size on average. Only one was in a host with a gap, germanium, where r²SCAN has the right sign but over twice the size. No saddle's anisotropy was checked. A migration volume can depend on the supercell's size, mostly in oxides and Ge. In r²SCAN a larger supercell changed 13 of 77 migration volumes by over 10% and 0.5 Å³, with a median of 19% among those. Ten of them were among the 32 in oxides, and two among the five in Ge.", "definitions": "Strain and stress are positive in tension. The conventional cell's a lies along x and its b in the plane of x and y, and tensors are listed as xx, yy, zz, yz, xz and xy. The elastic dipole is minus the formation energy's slope in the strain, with the atoms' chemical potentials fixed. The relaxation volume is that energy's slope in the pressure, where 1 Å³ is 6.24 meV/GPa. It's the crystal's change of volume at a fixed number of sites. An atom's listed neighbours are only its nearest, and may leave out bonds that are over about a tenth longer. So these volumes and the series leave out the new site that a vacancy's atom may take elsewhere, which its formation volume and enthalpy would include. A charged defect's values depend on where its electrons go, and have the Fermi level tied to the valence band's top unless they name the conduction band. Where a strain splits either edge, dipoles and slopes take its mean. The barrier is the saddle's energy over the lowest form's, which needn't lie beside it, and leaves out the defect's formation. The migration dipole is the saddle's less the mean over the lowest form's orientations, and a positive migration volume means that pressure raises the barrier. Under biaxial strain the crystal is a film on the named plane with a free face, and under uniaxial stress a bar along the named direction with free sides, both by linear elasticity.", "notes": ["Another form lay within 0.15 eV of the lowest, and could fall below it under strain.", "This charge needn't be the stable one at a given Fermi level.", "The series changes the barrier by more than the margin at which the search met another saddle on this path and another path's top. No such rival was strained, so at the larger strains this needn't be the barrier to travel.", "Without strain, one such path runs only along one line, or any equivalent one, and the search found none as low that spreads further.", "In r²SCAN the correction for the charge's images gives +3 Å³ of the relaxation volume of the lowest form, which is less sure for that.", "In r²SCAN the correction for the charge's images gives +3 Å³ of the relaxation volume of the saddle, which is less sure for that."], "host_crystal": {"space_group": "P2_1/c", "a_b_c_Å": {"r²SCAN": [5.153, 5.225, 5.33], "HSE06": [5.15, 5.197, 5.323], "PBEsol": [5.128, 5.211, 5.296]}, "β_in_r²SCAN_degrees": 99.4, "volume_per_atom_Å3": {"r²SCAN": 11.8, "HSE06": 11.71, "PBEsol": 11.63}, "bulk_modulus_GPa": {"r²SCAN": 176, "HSE06": 203, "PBEsol": 170}, "elastic_constants_in_r²SCAN_GPa": {"C11": 320, "C12": 175, "C13": 88, "C15": 48, "C22": 399, "C23": 166, "C25": -6, "C33": 248, "C35": 9, "C44": 86, "C46": -10, "C55": 89, "C66": 130}, "band_gap_eV": {"r²SCAN": 4.15, "HSE06": 5.3, "PBEsol": 3.59}, "gap_under_pressure_meV_per_GPa": {"r²SCAN": 0.8, "HSE06": -3.6, "PBEsol": 6.0}}, "lowest_form": {"charge": -4, "net_spin_μB": 0, "structure_in_r²SCAN": {"point_group_within_0.1_Å": "1", "in_words": "One Ti has 1 O at 1.73 Å, 4 O at 1.92 to 2.15 Å and 1 O at 2.31 Å, and lies 0.15 Å from a site of Zr, which in the perfect crystal has 7 neighbours at a mean 2.16 Å. A site of Zr, which in the perfect crystal has 7 neighbours at a mean 2.16 Å, is empty, with 1 O at 2.16 Å and 6 O at 2.33 to 2.50 Å from its middle. The host's other largest moves are O by 0.36 Å.", "nearest_atoms_Å": ["Ti -1.40 -1.32 0.26", "O -0.60 -0.01 -0.54", "O 0.16 -2.42 0.48", "O -0.80 -0.72 2.10", "O -2.15 -2.67 -1.18", "O -3.04 -0.23 1.11", "O 0.22 2.98 0.47", "O -2.63 -2.90 1.40", "O 0.61 1.98 -2.34", "O 2.14 -0.29 1.30", "O 3.18 2.56 -1.39", "O 2.63 -0.37 -1.54", "O 2.70 2.49 1.53"]}, "Bader_charges_and_volumes_in_r²SCAN": "Ti +2.29 e and 7.4 Å³; the perfect host's O -1.34 e and 12.7 Å³; the perfect host's Zr +2.69 e and 10.0 Å³", "elastic_dipole_eV": {"r²SCAN": [18.4, -0.2, 2.3, -2.0, -0.4, -2.5], "HSE06": [18.6, 1.7, -1.3, -2.2, 0.5, -3.2], "PBEsol": [17.5, -1.0, 3.1, -1.4, -2.0, -1.2]}, "relaxation_volume_Å3": {"r²SCAN": 8.4, "HSE06": 5.5, "PBEsol": 9.4}, "relaxation_volume_with_the_Fermi_level_at_the_conduction_band_Å3": {"r²SCAN": 8.0, "HSE06": 7.8, "PBEsol": 5.5}}, "saddle": {"charge": -4, "net_spin_μB": 0, "structure_in_r²SCAN": {"point_group_within_0.1_Å": "1", "in_words": "One Ti lies between the sites, with 3 O at 1.71 to 1.83 Å. A site of Zr, which in the perfect crystal has 7 neighbours at a mean 2.16 Å, is empty, with 7 O at 2.10 to 2.51 Å from its middle. A site of Zr, which in the perfect crystal has 7 neighbours at a mean 2.16 Å, is empty, with 1 O at 2.00 Å, 2 O at 2.17 to 2.23 Å and 4 O at 2.41 to 2.46 Å from its middle. The host's other largest moves are O by 0.42 Å and O by 0.41 Å.", "nearest_atoms_Å": ["Ti 0.18 0.05 -0.29", "O 0.85 -0.54 1.16", "O -1.60 -0.06 -0.28", "O 1.24 0.59 -1.69", "O 1.94 -2.12 -0.80", "O 1.59 2.08 1.67", "O -0.95 2.47 -0.15", "O -0.62 -2.68 -2.70", "O -1.07 -2.75 0.13", "O -1.51 2.75 2.71", "O -1.08 0.07 -2.94", "O -2.08 -0.20 2.59", "O 0.33 0.50 3.77"]}, "Bader_charges_and_volumes_in_r²SCAN": "Ti +2.22 e and 9.1 Å³", "elastic_dipole_eV": {"r²SCAN": [21.9, 5.7, 0.7, -5.7, 2.2, 2.9], "HSE06": [23.5, 9.3, -1.9, -5.8, 2.3, 2.7], "PBEsol": [22.3, 4.0, 4.0, -5.6, 1.6, 2.6]}, "relaxation_volume_Å3": {"r²SCAN": 8.4, "HSE06": 7.4, "PBEsol": 10.8}, "relaxation_volume_with_the_Fermi_level_at_the_conduction_band_Å3": {"r²SCAN": 7.9, "HSE06": 9.7, "PBEsol": 6.9}}, "hop": {"largest_moves_between_its_ends": "Ti by (0.0, 1.9, 1.2) Å", "barrier_eV": {"r²SCAN": 2.3, "HSE06": 2.35, "PBEsol": 2.2}, "migration_dipole_eV": {"r²SCAN": [3.6, 6.0, -1.5, -5.7, 2.6, 2.9], "HSE06": [5.0, 7.8, -0.5, -5.8, 1.8, 2.7], "PBEsol": [4.9, 5.0, 0.9, -5.6, 3.7, 2.6]}, "migration_volume_Å3": {"r²SCAN": 0.0, "HSE06": 1.9, "PBEsol": 1.5}, "slopes_of_the_barrier": {"meV_per_%_of_biaxial_strain": {"(0 0 1)": {"r²SCAN": -102, "HSE06": -125, "PBEsol": -78}}, "meV_per_%_of_strain_under_uniaxial_stress": {"[1 0 0]": {"r²SCAN": 4, "HSE06": -10, "PBEsol": -7}}}, "classical_rates_with_an_assumed_prefactor_of_1e13_per_s": {"at_400_°C": {"log10_of_hops_per_s": {"r²SCAN": -4.2, "HSE06": -4.6, "PBEsol": -3.5}, "factor_at_1_GPa_of_pressure": {"r²SCAN": 0.99, "HSE06": 0.81, "PBEsol": 0.85}, "range_of_the_methods_in_decades": 1.1}}}, "agreement_of_the_methods": "Each of the defect's volumes and slopes has 3 methods. Of the 7 that aren't close to zero, they differ on the sign of 1 (the uniaxial slope for the barrier on [1 0 0]), and their range is a median 38% of the largest size.", "series_in_r²SCAN": {"hydrostatic_pressure": {"volume_change_%": [-1.5, 0.0, 1.5], "pressure_GPa": [2.44, 0.0, -2.84], "lowest_form": {"mean_distance_from_Ti_to_its_2_nearest_O_Å": [1.835, 1.821, 1.819], "mean_distance_from_an_empty_site_of_Zr_to_its_neighbours_Å": [2.353, 2.38, 2.409]}, "saddle": {"mean_distance_from_Ti_to_its_3_nearest_O_Å": [1.778, 1.777, 1.779], "mean_distance_from_an_empty_site_of_Zr_to_its_neighbours_Å": [2.29, 2.304, 2.32]}, "barrier_eV": [2.303, 2.301, 2.286]}, "biaxial_strain_on_(0 0 1)": {"strain_%": [-2.0, -1.0, 0.0, 1.0, 2.0], "stress_GPa": [-7.99, -4.03, 0.0, 3.92, 7.67], "volume_change_per_unit_strain": 0.99, "lowest_form": {"mean_distance_from_Ti_to_its_2_nearest_O_Å": [1.808, 1.814, 1.821, 1.828, 1.832], "mean_distance_from_an_empty_site_of_Zr_to_its_neighbours_Å": [2.342, 2.361, 2.38, 2.4, 2.421]}, "saddle": {"mean_distance_from_Ti_to_its_3_nearest_O_Å": [1.778, 1.778, 1.777, 1.778, 1.779], "mean_distance_from_an_empty_site_of_Zr_to_its_neighbours_Å": [2.272, 2.288, 2.304, 2.321, 2.337]}, "barrier_eV": [2.466, 2.39, 2.301, 2.184, 2.036]}, "uniaxial_stress_along_[1 0 0]": {"strain_%": [-1.0, 0.0, 1.0], "stress_GPa": [-2.08, 0.0, 2.22], "volume_change_per_unit_strain": 0.52, "lowest_form": {"mean_distance_from_Ti_to_its_2_nearest_O_Å": [1.827, 1.821, 1.819], "mean_distance_from_an_empty_site_of_Zr_to_its_neighbours_Å": [2.37, 2.38, 2.39]}, "saddle": {"mean_distance_from_Ti_to_its_3_nearest_O_Å": [1.777, 1.777, 1.779], "mean_distance_from_an_empty_site_of_Zr_to_its_neighbours_Å": [2.301, 2.304, 2.308]}, "barrier_eV": [2.294, 2.301, 2.299]}}, "run_times": ["r²SCAN relaxation and search for lower states of the perfect supercell, in the DFT code (144 atoms): 147 s on 8 vCPUs (AMD EPYC).", "r²SCAN relaxation and search for lower states, in the DFT code (143 atoms): 256 s on 8 vCPUs (AMD EPYC).", "r²SCAN relaxations and searches for lower states under strain of the perfect supercell, in the DFT code, 3 runs (144 atoms): 333 to 593 s each on 8 vCPUs (AMD EPYC).", "r²SCAN relaxations and searches for lower states under strain, in the DFT code (143 atoms): 1,451 s on 8 vCPUs (AMD EPYC).", "r²SCAN saddle search and search for lower states, in the DFT code (143 atoms): 781 s on 8 vCPUs (AMD EPYC).", "r²SCAN saddle searches and searches for lower states under strain, in the DFT code (143 atoms): 2,751 s on 8 vCPUs (AMD EPYC).", "HSE06 relaxation and search for lower states of the perfect supercell, in the DFT code (144 atoms): 37 s on one H200.", "HSE06 relaxation and search for lower states, in the DFT code (143 atoms): 36 s on one H200.", "HSE06 saddle search and search for lower states, in the DFT code (143 atoms): 48 s on one H200.", "PBEsol relaxation and search for lower states of the perfect supercell, in the DFT code (144 atoms): 89 s on 8 vCPUs (AMD EPYC).", "PBEsol relaxation and search for lower states, in the DFT code (143 atoms): 145 s on 8 vCPUs (AMD EPYC).", "PBEsol saddle search and search for lower states, in the DFT code (143 atoms): 189 s on 8 vCPUs (AMD EPYC)."]}